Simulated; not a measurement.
{"formula": "CsRbMnBr4", "space_group": "P2_1/m", "property": "Bader charges", "method": {"name": "r²SCAN+U+rVV10 (U = 1.7 eV on Mn), with Bader's analysis of the density", "program": "our DFT code", "known_error": "In our tests on over 100 crystals, our DFT code's and VASP's mean charges of an element differed by 0.01 e in the median, and by about 0.3 e at most, in perchlorates, where our DFT code's match a calculation with all the electrons."}, "notes": ["A Bader charge is not an oxidation state: in a salt it's usually smaller, and in an alloy it also counts how the atoms share the space.", "Our own script averages the atoms' charges, and gives any maximum of the density on a bond between two like atoms of a non-metal or metalloid to those atoms.", "The remaining notes are on the crystal's structure and ground state.", "In our tests on five chlorides and bromides, the gap in r²SCAN with a U was up to 1.5 eV too narrow.", "r²SCAN+U+rVV10 can choose the wrong magnetic order, or give one to a crystal that really has none."], "values": {"mean_charges_e": {"Cs": 0.86, "Rb": 0.85, "Mn": 1.27, "Br": -0.74}, "mean_basin_volumes_Å3": {"Cs": 40.2, "Rb": 28.8, "Mn": 14.6, "Br": 42.7}}, "structure": {"cell": {"a": 6.977, "b": 7.578, "c": 10.365, "beta": 111.75}, "sites": [["Cs", "2e", 0.1733, 0.25, 0.4056], ["Rb", "2e", 0.3083, 0.25, 0.9701], ["Mn", "2e", 0.6815, 0.25, 0.7824], ["Br", "2e", 0.8621, 0.25, 0.0428], ["Br", "2e", 0.9137, 0.25, 0.6505], ["Br", "4f", 0.5509, 0.4883, 0.2757]], "relaxed_in": "r²SCAN+U+rVV10 (U = 1.7 eV on Mn)", "starting_structure": "a calculated one from the Alexandria database"}, "ground_state": {"method": "r²SCAN+U+rVV10", "program": "our DFT code", "energy_above_hull_meV_per_atom": 28, "magnetic_order": "antiferromagnetic"}, "run_times": {"this_property": ["Our DFT code, r²SCAN+U+rVV10 single point with Bader charges (14 atoms, 72 k-points, spin-polarised): 68 s on 16 vCPUs (Intel Xeon)."]}}